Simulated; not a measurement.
{"formula": "SrCeAsP", "space_group": "R3m", "property": "Bader charges", "method": {"name": "r²SCAN+rVV10, with Bader's analysis of the density", "program": "our DFT code", "known_error": "In our tests on over 100 crystals, our DFT code's and VASP's mean charges of an element differed by 0.01 e in the median, and by about 0.3 e at most, in perchlorates, where our DFT code's match a calculation with all the electrons."}, "notes": ["A Bader charge is not an oxidation state: in a salt it's usually smaller, and in an alloy it also counts how the atoms share the space.", "Our own script averages the atoms' charges, and gives any maximum of the density on a bond between two like atoms of a non-metal or metalloid to those atoms.", "The remaining notes are on the crystal's structure and ground state.", "r²SCAN leaves the 4f electron of trivalent Ce at the Fermi level, which can make an insulator a metal. A partly filled 4f shell has several states in r²SCAN, and a calculation can end in one that is up to 0.1 eV per atom above the lowest."], "caution": "The crystal's structure or ground state is in some doubt; see the notes after the results.", "values": {"mean_charges_e": {"Sr": 1.43, "Ce": 1.7, "As": -1.52, "P": -1.6}, "mean_basin_volumes_Å3": {"Sr": 19.7, "Ce": 20.4, "As": 35.7, "P": 33.8}}, "structure": {"cell": {"a": 4.253, "c": 20.973}, "sites": [["Sr", "3a", 0, 0, 0], ["Ce", "3a", 0, 0, 0.4961], ["As", "3a", 0, 0, 0.2387], ["P", "3a", 0, 0, 0.759]], "relaxed_in": "r²SCAN+rVV10", "starting_structure": "a calculated one from the Alexandria database"}, "ground_state": {"method": "r²SCAN+rVV10", "program": "our DFT code", "energy_above_hull_meV_per_atom": 7, "magnetic_order": "none"}, "notes_on_the_results": {"notes": ["The remaining notes are on the crystal's structure and ground state.", "At its size, the gap in r²SCAN+rVV10 is typically 20 to 40% too narrow, by our tests, and can be under half the real one.", "Its Ce comes out tetravalent, with no moment, which is doubtful in a compound without N, O, F or Cl: in our tests Ce was trivalent in all 30 such compounds that had a gap and a measured structure, though most of their formulas ask for that. So the real crystal, if it exists, may have moments on Ce, and then a narrower gap or none, whatever the method's usual error."]}, "run_times": {"this_property": ["Our DFT code, r²SCAN+rVV10 single point with Bader charges (4 atoms, 392 k-points): 64 s on 4 vCPUs (Intel Xeon)."]}}